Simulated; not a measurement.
{"formula": "Cs3KHg2Cl8", "space_group": "P-3m1", "property": "refractive index and optical absorption", "method": {"name": "r²SCAN+rVV10 by independent particles, moved to HSE06's gap, without excitons, local fields, phonons or spin–orbit coupling", "program": "dft", "known_error": "In our tests on 54 crystals with direct gaps over 1.2 eV, it missed the refractive index measured below the gap by 3% on average, while Abbe numbers were about a quarter too high, and absorption near the edge was often only half the measured."}, "notes": ["If p, d or f levels of Hg form a band edge, spin–orbit coupling mixes them, which can shrink the spread between polarisations.", "The onsets rest on HSE06's gap, which is too narrow in such halides, and leave out excitons, which lower a real edge and so take back part of that error. In our tests on five, that gap lay from 1.5 eV under the measured edge of absorption to 0.3 above it.", "The remaining notes are on the crystal's structure and ground state.", "The gap of a halide in r²SCAN+rVV10 is typically 25 to 35% too narrow, by our tests."], "caution": "Some of these results are doubtful; see the notes after them.", "values": {"refractive_index_at_long_wavelengths": 1.68, "electronic_permittivity": 2.82, "refractive_index_at_589_nm": 1.71, "refractive_index_at_589_nm_by_polarisation": {"across c": 1.68, "along c": 1.77}, "birefringence_at_long_wavelengths": 0.078, "birefringence_at_589_nm": 0.085, "abbe_number": 31, "onset_of_direct_absorption_at_1_per_μm_eV": 4.48, "onset_above_band_gap_eV": 0.01, "onset_of_direct_absorption_at_10_per_μm_eV": 4.93, "direct_absorption_at_589_nm_per_μm": 0, "efficiency_of_an_ideal_solar_cell_0.5_μm_thick_by_direct_absorption_percent": 0.0}, "structure": {"cell": {"a": 7.531, "c": 9.934}, "sites": [["Cs", "1a", 0, 0, 0], ["Cs", "2d", "1/3", "2/3", 0.3981], ["K", "1b", 0, 0, 0.5], ["Hg", "2d", "1/3", "2/3", 0.8276], ["Cl", "2d", "1/3", "2/3", 0.0679], ["Cl", "6i", 0.167, 0.833, 0.6961]], "relaxed_in": "r²SCAN+rVV10", "starting_structure": "a calculated one from the Alexandria database"}, "ground_state": {"method": "r²SCAN+rVV10", "program": "dft", "energy_above_hull_meV_per_atom": 57, "magnetic_order": "none"}, "notes_on_the_results": {"notes": ["Every transition is moved up by 0.90 eV, which makes the least direct gap 4.47 eV, as in HSE06. That is also its band gap.", "The transition across r²SCAN+rVV10's least direct gap, at Γ, is allowed: its Kane energy 2|p|²/m is 2.63 eV, as a mean over polarisations (3.9 across c and 0.00 along c). That is summed over the 2 transitions within about 0.03 eV of the lowest.", "Some polarisation reaches 1 per μm at 4.47 eV, and at 4.84 eV all of them do, a spread of 0.37 eV. By axis, it is first reached at 4.47 eV across c and 4.84 eV along c.", "Up to 11 eV, the mean ε₂, smoothed by 0.1 eV, has peaks of 2.1 at 5.3 eV, 2.0 at 6.8 eV, 3.4 at 8.7 eV and 3.9 at 10.3 eV.", "Spin–orbit coupling, which is left out, narrows the least direct gap by 0.06 eV, and may move the onsets by as much."]}, "run_times": {"this_property": ["HSE06 single point with band energies (14 atoms, 18 k-points, bands at 2 k-points): 27 s on 16 vCPUs (Intel Xeon).", "r²SCAN+rVV10 single point with independent-particle optics (14 atoms, 36 k-points, 150 bands, k·p interpolation between the k-points): 85 s on 4 vCPUs (Intel Xeon).", "r²SCAN+rVV10 single point with independent-particle optics (14 atoms, 36 k-points, 1 k-point for the optics, 39 empty bands): 56 s on 4 vCPUs (Intel Xeon).", "Together these used 17 vCPU-minutes."]}}